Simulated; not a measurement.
{"formula": "Ca2ZnSnF8", "space_group": "P2/m", "property": "refractive index and optical absorption", "method": {"name": "r²SCAN by independent particles, moved to HSE06's gap, without excitons, local fields, phonons or spin–orbit coupling", "program": "dft", "known_error": "In our tests on 54 crystals with direct gaps over 1.2 eV, it missed the refractive index measured below the gap by 3% on average, while Abbe numbers were about a quarter too high, and absorption near the edge was often only half the measured."}, "notes": ["The onsets rest on HSE06's gap, which is too narrow in such halides, and leave out excitons, which lower a real edge and so take back part of that error. In our tests on five, that gap lay from 1.5 eV under the measured edge of absorption to 0.3 above it.", "Coordinates of k are in the reciprocal axes of the conventional cell.", "The remaining notes are on the crystal's structure and ground state.", "The gap of a halide in r²SCAN is typically 25 to 35% too narrow, by our tests."], "structure": {"cell": {"a": 3.99, "b": 7.558, "c": 5.386, "beta": 95.33}, "sites": [["Ca", "2i", 0, 0.2359, 0], ["Zn", "1g", 0.5, 0, 0.5], ["Sn", "1h", 0.5, 0.5, 0.5], ["F", "2m", 0.0674, 0, 0.2678], ["F", "2n", 0.0079, 0.5, 0.7663], ["F", "4o", 0.4597, 0.2233, 0.7468]], "relaxed_in": "r²SCAN", "starting_structure": "a calculated one from the Alexandria database"}, "values": {"refractive_index_at_long_wavelengths": 1.64, "electronic_permittivity": 2.69, "refractive_index_at_589_nm": 1.67, "refractive_index_at_589_nm_by_polarisation": {"at 30° from a": 1.65, "at 35° from c": 1.67, "along b": 1.68}, "birefringence_at_long_wavelengths": 0.023, "birefringence_at_589_nm": 0.024, "abbe_number": 36, "onset_of_direct_absorption_at_1_per_μm_eV": 5.21, "onset_above_band_gap_eV": 0.74, "onset_of_direct_absorption_at_10_per_μm_eV": 5.68, "direct_absorption_at_589_nm_per_μm": 0, "efficiency_of_an_ideal_solar_cell_0.5_μm_thick_by_direct_absorption_percent": 0.0}, "ground_state": {"method": "r²SCAN", "program": "dft", "energy_above_hull_meV_per_atom": 101, "magnetic_order": "none"}, "notes_on_the_results": {"notes": ["Every transition is moved up by 0.92 eV, which makes the least direct gap 5.21 eV, as in HSE06. The band gap in HSE06 is 4.47 eV, and without phonons nothing is absorbed between the two.", "The transition across r²SCAN's least direct gap, at the zone-boundary point k = (0, 0, 0.5), is allowed: its Kane energy 2|p|²/m is 1.97 eV, as a mean over polarisations.", "Some polarisation reaches 1 per μm at 5.21 eV, and at 5.67 eV all of them do, a spread of 0.45 eV. The first polarisation lies perpendicular to the ab plane and the last along a, 88° apart.", "Up to 12 eV, the mean ε₂, smoothed by 0.1 eV, has peaks of 3.5 at 5.9 eV and 2.0 at 9.6 eV."]}, "run_times": {"this_property": ["HSE06 single point with band energies (12 atoms, 45 k-points, bands at 7 k-points): 14 s on 16 vCPUs (AMD EPYC).", "r²SCAN single point with independent-particle optics (12 atoms, 108 k-points, 97 bands, k·p interpolation between the k-points): 75 s on 4 vCPUs (AMD EPYC).", "r²SCAN single point with independent-particle optics (12 atoms, 108 k-points, 1 k-point for the optics, 31 empty bands): 17 s on 4 vCPUs (AMD EPYC).", "Together these used 9.9 vCPU-minutes."]}}